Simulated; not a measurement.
{"material": "amorphous Al₀.₆Nb₀.₄O₁.₉ on GaN", "family": "amorphous insulators on GaN and silicon carbide", "design": {"channel": "GaN", "host": "Al", "guest": "Nb", "share": 0.4, "nitrogen": 0}, "what": "one periodic stack of amorphous Al₀.₆Nb₀.₄O₁.₉ and GaN(0001), with two interfaces", "formula": "Al24Ga120Nb16H18N120O85", "method": "Quenched from the melt with the learned potential PET-MAD, and partly relaxed in r²SCAN with the channel's inner planes held. The barriers use this stack's line-up, HSE06 edges for the channel, and dielectric-dependent PBE0 edges for the vibrating glass. The channel is two mirrored halves, whose backs are capped with hydrogen and face each other across a gap.", "check_against_measurements": {"summary": "Barriers for holes were compared with 18 photoemission values from three groups, mostly of simple oxides on GaN. A change of insulator within one group's values was 0.63 eV off, against 1.03 eV for predicting no change, but among the metal oxides alone it was hardly better than predicting no change. Barriers for electrons failed the same check (1.6 eV off, no better than no change), and oxynitrides, the interface's own dipole and the other properties are unchecked.", "properties": {"barrier for holes": {"bar": "missed, with an error in a change of 0.63 eV, where 0.5 was allowed and predicting no change gives 1.03", "least_change_taken_as_resolved": "0.65 eV"}}, "failed": {"barrier for electrons": "an error in a change of 1.63 eV, against a bar of 0.50 and 1.60 for predicting no change"}}, "known_limit": "Against 12 measured cases on GaN and SiC, ten of this method's conduction edges were within about 0.8 eV, as often high as low. MgO's was about 3 eV too low, and that of an oxide of Al and Ti 1.5 eV too high. So a change in the barrier for electrons between insulators was no better than predicting none.", "caveats": ["By our own rule, a cell is partly crystallised if its cations' strongest Bragg peak is over half a perfect crystal's. Glassy ones have 0.15 to 0.4 of it, and some lie between.", "The hybrid's gaps of these glasses can miss those of real films by about 2 eV either way. Silica's is 9.9 eV against a measured 8.9 (Afanas'ev and Stesmans, 2000), and MgO's barriers on GaN are 2.3 eV for holes and 0.1 for electrons, against a measured 1.2 and 2.8 (Supardan and colleagues, 2019)."], "against_photoemission": "This very pair wasn't compared. In the check's Al₂O₃ on GaN, the insulator's conduction edge over the channel's valence edge is 0.13 eV above the median of 3 series of measurements (whose values span 0.8 eV), and the barrier for holes is within 0.1 eV of the median of 2 series of measurements (whose values span 0.8 eV). In the check's Al₀.₆₄Ti₀.₃₆O₁.₆₈ on GaN, the insulator's conduction edge over the channel's valence edge is 1.55 eV above one group's measured value, and the barrier for holes is 0.66 eV above one group's measured value. This design may miss by another amount.", "quench_ps": 13.8, "partly_crystallised": false, "strongest_bragg_peak_of_the_cations": 0.198, "barriers_ev": {"electrons": 1.14, "holes": 1.991}, "r2scan_gap_at_one_k_point_ev": 2.0, "largest_force_left_ev_angstrom": 0.215, "structure_from_learned_potential": {"lattice_angstrom": [[9.567, 5.524, 0.0], [-9.567, 5.524, 0.0], [0.0, 0.0, 46.329]], "sites_fractional": [["Ga", 0.9991, 0.4973, 0.6058], ["Ga", 0.1669, 0.8375, 0.6054], ["Ga", 0.9971, 0.9988, 0.6056], ["Ga", 0.1619, 0.3304, 0.6033], ["Ga", 0.3322, 0.6659, 0.6041], ["Ga", 0.3297, 0.1704, 0.605], ["Ga", 0.498, 0.5016, 0.6065], ["Ga", 0.6638, 0.836, 0.604], ["Ga", 0.495, 0.004, 0.6063], ["Ga", 0.6693, 0.3422, 0.6079], ["Ga", 0.8404, 0.6724, 0.6065], ["Ga", 0.8321, 0.167, 0.6066], ["N", 0.1643, 0.6671, 0.5926], ["N", 0.3323, 0.0043, 0.591], ["N", 0.1634, 0.1645, 0.5903], ["N", 0.3318, 0.4974, 0.5909], ["N", 0.4955, 0.8369, 0.591], ["N", 0.5011, 0.3362, 0.5928], ["N", 0.6688, 0.6687, 0.5928], ["N", 0.832, 0.002, 0.5916], ["N", 0.6662, 0.172, 0.5935], ["N", 0.8357, 0.5039, 0.592], ["N", 0.001, 0.8358, 0.5908], ["N", 0.9954, 0.332, 0.5907], ["Ga", 0.1659, 0.6666, 0.55], ["Ga", 0.3334, 0.0005, 0.5496], ["Ga", 0.1662, 0.1658, 0.5491], ["Ga", 0.3335, 0.4993, 0.5493], ["Ga", 0.4992, 0.8343, 0.5494], ["Ga", 0.5006, 0.3337, 0.5503], ["Ga", 0.6675, 0.6667, 0.5502], ["Ga", 0.8339, 0.001, 0.5497], ["Ga", 0.6668, 0.1678, 0.5507], ["Ga", 0.8336, 0.5005, 0.5501], ["Ga", 0.0001, 0.8337, 0.5495], ["Ga", 0.9989, 0.3329, 0.5493], ["N", 0.0, 0.5, 0.5357], ["N", 0.1667, 0.8333, 0.5357], ["N", 0.0, 0.0, 0.5357], ["N", 0.1667, 0.3333, 0.5357], ["N", 0.3333, 0.6667, 0.5357], ["N", 0.3333, 0.1667, 0.5357], ["N", 0.5, 0.5, 0.5357], ["N", 0.6667, 0.8333, 0.5357], ["N", 0.5, 0.0, 0.5357], ["N", 0.6667, 0.3333, 0.5357], ["N", 0.8333, 0.6667, 0.5357], ["N", 0.8333, 0.1667, 0.5357], ["Ga", 0.0, 0.5, 0.4935], ["Ga", 0.1667, 0.8333, 0.4935], ["Ga", 0.0, 0.0, 0.4935], ["Ga", 0.1667, 0.3333, 0.4935], ["Ga", 0.3333, 0.6667, 0.4935], ["Ga", 0.3333, 0.1667, 0.4935], ["Ga", 0.5, 0.5, 0.4935], ["Ga", 0.6667, 0.8333, 0.4935], ["Ga", 0.5, 0.0, 0.4935], ["Ga", 0.6667, 0.3333, 0.4935], ["Ga", 0.8333, 0.6667, 0.4935], ["Ga", 0.8333, 0.1667, 0.4935], ["N", 0.1667, 0.6667, 0.4797], ["N", 0.3333, 1.0, 0.4797], ["N", 0.1667, 0.1667, 0.4797], ["N", 0.3333, 0.5, 0.4797], ["N", 0.5, 0.8333, 0.4797], ["N", 0.5, 0.3333, 0.4797], ["N", 0.6667, 0.6667, 0.4797], ["N", 0.8333, 1.0, 0.4797], ["N", 0.6667, 0.1667, 0.4797], ["N", 0.8333, 0.5, 0.4797], ["N", 0.0, 0.8333, 0.4797], ["N", 1.0, 0.3333, 0.4797], ["Ga", 0.1667, 0.6667, 0.4374], ["Ga", 0.3333, 1.0, 0.4374], ["Ga", 0.1667, 0.1667, 0.4374], ["Ga", 0.3333, 0.5, 0.4374], ["Ga", 0.5, 0.8333, 0.4374], ["Ga", 0.5, 0.3333, 0.4374], ["Ga", 0.6667, 0.6667, 0.4374], ["Ga", 0.8333, 1.0, 0.4374], ["Ga", 0.6667, 0.1667, 0.4374], ["Ga", 0.8333, 0.5, 0.4374], ["Ga", 0.0, 0.8333, 0.4374], ["Ga", 1.0, 0.3333, 0.4374], ["N", 0.0, 0.5, 0.4236], ["N", 0.1667, 0.8333, 0.4236], ["N", 0.0, 0.0, 0.4236], ["N", 0.1667, 0.3333, 0.4236], ["N", 0.3333, 0.6667, 0.4236], ["N", 0.3333, 0.1667, 0.4236], ["N", 0.5, 0.5, 0.4236], ["N", 0.6667, 0.8333, 0.4236], ["N", 0.5, 0.0, 0.4236], ["N", 0.6667, 0.3333, 0.4236], ["N", 0.8333, 0.6667, 0.4236], ["N", 0.8333, 0.1667, 0.4236], ["Ga", 0.0, 0.5, 0.3814], ["Ga", 0.1667, 0.8333, 0.3814], ["Ga", 0.0, 0.0, 0.3814], ["Ga", 0.1667, 0.3333, 0.3814], ["Ga", 0.3333, 0.6667, 0.3814], ["Ga", 0.3333, 0.1667, 0.3814], ["Ga", 0.5, 0.5, 0.3814], ["Ga", 0.6667, 0.8333, 0.3814], ["Ga", 0.5, 0.0, 0.3814], ["Ga", 0.6667, 0.3333, 0.3814], ["Ga", 0.8333, 0.6667, 0.3814], ["Ga", 0.8333, 0.1667, 0.3814], ["N", 0.1667, 0.6667, 0.3676], ["N", 0.3333, 1.0, 0.3676], ["N", 0.1667, 0.1667, 0.3676], ["N", 0.3333, 0.5, 0.3676], ["N", 0.5, 0.8333, 0.3676], ["N", 0.5, 0.3333, 0.3676], ["N", 0.6667, 0.6667, 0.3676], ["N", 0.8333, 1.0, 0.3676], ["N", 0.6667, 0.1667, 0.3676], ["N", 0.8333, 0.5, 0.3676], ["N", 0.0, 0.8333, 0.3676], ["N", 1.0, 0.3333, 0.3676], ["H", 0.3333, 1.0, 0.3455], ["H", 0.1667, 0.1667, 0.3455], ["H", 0.3333, 0.5, 0.3455], ["H", 0.5, 0.8333, 0.3455], ["H", 0.6667, 0.6667, 0.3455], ["H", 0.6667, 0.1667, 0.3455], ["H", 0.8333, 0.5, 0.3455], ["H", 0.0, 0.8333, 0.3455], ["H", 1.0, 0.3333, 0.3455], ["Ga", 0.0014, 0.4971, 0.0006], ["Ga", 0.1628, 0.8299, 0.0005], ["Ga", 0.9971, 0.9979, 0.0023], ["Ga", 0.1559, 0.3262, 0.9973], ["Ga", 0.3333, 0.6751, 0.9992], ["Ga", 0.3312, 0.1631, 0.998], ["Ga", 0.4998, 0.4975, 0.0], ["Ga", 0.6609, 0.8258, 0.0026], ["Ga", 0.4947, 0.9958, 0.0016], ["Ga", 0.6692, 0.3327, 0.0017], ["Ga", 0.8296, 0.6643, 0.0017], ["Ga", 0.8213, 0.1543, 0.9992], ["N", 0.1636, 0.666, 0.0151], ["N", 0.3274, 0.9974, 0.0133], ["N", 0.1666, 0.167, 0.0127], ["N", 0.3276, 0.4981, 0.0109], ["N", 0.4995, 0.8345, 0.0157], ["N", 0.4968, 0.328, 0.0132], ["N", 0.6637, 0.6609, 0.0157], ["N", 0.8291, 0.9938, 0.0147], ["N", 0.6648, 0.1651, 0.0147], ["N", 0.8372, 0.5017, 0.0147], ["N", 0.9979, 0.832, 0.0143], ["N", 0.9907, 0.3239, 0.0131], ["Ga", 0.1665, 0.6667, 0.0563], ["Ga", 0.3324, 0.9998, 0.0558], ["Ga", 0.1676, 0.1678, 0.0555], ["Ga", 0.3321, 0.4999, 0.0547], ["Ga", 0.4995, 0.8333, 0.0568], ["Ga", 0.4994, 0.3325, 0.0557], ["Ga", 0.6664, 0.6658, 0.057], ["Ga", 0.8326, 0.9996, 0.0565], ["Ga", 0.6673, 0.1667, 0.0564], ["Ga", 0.8347, 0.5006, 0.0564], ["Ga", 1.0, 0.8329, 0.0564], ["Ga", 0.9988, 0.3319, 0.0555], ["N", 0.0, 0.5, 0.0699], ["N", 0.1667, 0.8333, 0.0699], ["N", 0.0, 0.0, 0.0699], ["N", 0.1667, 0.3333, 0.0699], ["N", 0.3333, 0.6667, 0.0699], ["N", 0.3333, 0.1667, 0.0699], ["N", 0.5, 0.5, 0.0699], ["N", 0.6667, 0.8333, 0.0699], ["N", 0.5, 0.0, 0.0699], ["N", 0.6667, 0.3333, 0.0699], ["N", 0.8333, 0.6667, 0.0699], ["N", 0.8333, 0.1667, 0.0699], ["Ga", 0.0, 0.5, 0.1121], ["Ga", 0.1667, 0.8333, 0.1121], ["Ga", 0.0, 0.0, 0.1121], ["Ga", 0.1667, 0.3333, 0.1121], ["Ga", 0.3333, 0.6667, 0.1121], ["Ga", 0.3333, 0.1667, 0.1121], ["Ga", 0.5, 0.5, 0.1121], ["Ga", 0.6667, 0.8333, 0.1121], ["Ga", 0.5, 0.0, 0.1121], ["Ga", 0.6667, 0.3333, 0.1121], ["Ga", 0.8333, 0.6667, 0.1121], ["Ga", 0.8333, 0.1667, 0.1121], ["N", 0.1667, 0.6667, 0.1259], ["N", 0.3333, 1.0, 0.1259], ["N", 0.1667, 0.1667, 0.1259], ["N", 0.3333, 0.5, 0.1259], ["N", 0.5, 0.8333, 0.1259], ["N", 0.5, 0.3333, 0.1259], ["N", 0.6667, 0.6667, 0.1259], ["N", 0.8333, 1.0, 0.1259], ["N", 0.6667, 0.1667, 0.1259], ["N", 0.8333, 0.5, 0.1259], ["N", 0.0, 0.8333, 0.1259], ["N", 1.0, 0.3333, 0.1259], ["Ga", 0.1667, 0.6667, 0.1682], ["Ga", 0.3333, 1.0, 0.1682], ["Ga", 0.1667, 0.1667, 0.1682], ["Ga", 0.3333, 0.5, 0.1682], ["Ga", 0.5, 0.8333, 0.1682], ["Ga", 0.5, 0.3333, 0.1682], ["Ga", 0.6667, 0.6667, 0.1682], ["Ga", 0.8333, 1.0, 0.1682], ["Ga", 0.6667, 0.1667, 0.1682], ["Ga", 0.8333, 0.5, 0.1682], ["Ga", 0.0, 0.8333, 0.1682], ["Ga", 1.0, 0.3333, 0.1682], ["N", 0.0, 0.5, 0.182], ["N", 0.1667, 0.8333, 0.182], ["N", 0.0, 0.0, 0.182], ["N", 0.1667, 0.3333, 0.182], ["N", 0.3333, 0.6667, 0.182], ["N", 0.3333, 0.1667, 0.182], ["N", 0.5, 0.5, 0.182], ["N", 0.6667, 0.8333, 0.182], ["N", 0.5, 0.0, 0.182], ["N", 0.6667, 0.3333, 0.182], ["N", 0.8333, 0.6667, 0.182], ["N", 0.8333, 0.1667, 0.182], ["Ga", 0.0, 0.5, 0.2242], ["Ga", 0.1667, 0.8333, 0.2242], ["Ga", 0.0, 0.0, 0.2242], ["Ga", 0.1667, 0.3333, 0.2242], ["Ga", 0.3333, 0.6667, 0.2242], ["Ga", 0.3333, 0.1667, 0.2242], ["Ga", 0.5, 0.5, 0.2242], ["Ga", 0.6667, 0.8333, 0.2242], ["Ga", 0.5, 0.0, 0.2242], ["Ga", 0.6667, 0.3333, 0.2242], ["Ga", 0.8333, 0.6667, 0.2242], ["Ga", 0.8333, 0.1667, 0.2242], ["N", 0.1667, 0.6667, 0.2381], ["N", 0.3333, 1.0, 0.2381], ["N", 0.1667, 0.1667, 0.2381], ["N", 0.3333, 0.5, 0.2381], ["N", 0.5, 0.8333, 0.2381], ["N", 0.5, 0.3333, 0.2381], ["N", 0.6667, 0.6667, 0.2381], ["N", 0.8333, 1.0, 0.2381], ["N", 0.6667, 0.1667, 0.2381], ["N", 0.8333, 0.5, 0.2381], ["N", 0.0, 0.8333, 0.2381], ["N", 1.0, 0.3333, 0.2381], ["H", 0.3333, 1.0, 0.2601], ["H", 0.1667, 0.1667, 0.2601], ["H", 0.3333, 0.5, 0.2601], ["H", 0.5, 0.8333, 0.2601], ["H", 0.6667, 0.6667, 0.2601], ["H", 0.6667, 0.1667, 0.2601], ["H", 0.8333, 0.5, 0.2601], ["H", 0.0, 0.8333, 0.2601], ["H", 1.0, 0.3333, 0.2601], ["Nb", 0.147, 0.7256, 0.837], ["O", 0.8687, 0.6501, 0.7511], ["O", 0.3333, 0.3212, 0.9086], ["O", 0.7239, 0.1642, 0.912], ["Nb", 0.6437, 0.9907, 0.669], ["O", 0.285, 0.0797, 0.8842], ["O", 0.9608, 0.6412, 0.8186], ["O", 0.0873, 0.278, 0.958], ["O", 0.5281, 0.0568, 0.964], ["O", 0.3943, 0.5835, 0.8935], ["O", 0.5993, 0.5851, 0.912], ["Al", 0.6309, 0.5004, 0.6701], ["O", 0.2135, 0.6649, 0.8042], ["O", 0.1625, 0.6152, 0.9142], ["Nb", 0.5356, 0.2016, 0.7116], ["O", 0.9224, 0.0823, 0.9066], ["Al", 0.1368, 0.1478, 0.662], ["O", 0.643, 0.1383, 0.6939], ["Al", 0.1945, 0.3636, 0.7153], ["O", 0.3375, 0.7624, 0.9649], ["O", 0.998, 0.9892, 0.6452], ["O", 0.0283, 0.1057, 0.8528], ["O", 0.401, 0.6044, 0.8355], ["Al", 0.9873, 0.297, 0.664], ["O", 0.6972, 0.6275, 0.8159], ["Al", 0.0352, 0.511, 0.8866], ["O", 0.636, 0.8538, 0.6422], ["O", 0.5191, 0.3337, 0.6915], ["O", 0.3277, 0.8097, 0.7393], ["O", 0.895, 0.3298, 0.8205], ["Al", 0.8686, 0.4611, 0.8042], ["O", 0.139, 0.3369, 0.8121], ["Al", 0.2369, 0.8784, 0.7198], ["O", 0.909, 0.3607, 0.6933], ["Nb", 0.3937, 0.0064, 0.8684], ["Al", 0.3209, 0.0227, 0.661], ["O", 0.4807, 0.823, 0.6847], ["O", 0.787, 0.5354, 0.6924], ["O", 0.8176, 0.9006, 0.7479], ["Al", 0.8659, 0.7458, 0.8218], ["O", 0.8897, 0.6956, 0.6456], ["O", 0.816, 0.1588, 0.7497], ["O", 0.7553, 0.9685, 0.6949], ["Al", 0.9511, 0.112, 0.9446], ["O", 0.4473, 0.3755, 0.7989], ["O", 0.1158, 0.2818, 0.6409], ["Nb", 0.5997, 0.0145, 0.9324], ["O", 0.0418, 0.6779, 0.8732], ["O", 0.8158, 0.1477, 0.8568], ["O", 0.9807, 0.4514, 0.645], ["Al", 0.3367, 0.6482, 0.8675], ["O", 0.3533, 0.8128, 0.8628], ["Al", 0.1768, 0.6933, 0.9476], ["O", 0.3158, 0.524, 0.9473], ["O", 0.091, 0.4066, 0.7369], ["Nb", 0.3806, 0.1918, 0.9194], ["O", 0.5424, 0.5066, 0.9611], ["Nb", 0.9572, 0.8404, 0.7539], ["Nb", 0.9011, 0.3391, 0.7372], ["Al", 0.7669, 0.0029, 0.7678], ["O", 0.5547, 0.8392, 0.917], ["O", 0.865, 0.0574, 0.7999], ["O", 0.8215, 0.1574, 0.6476], ["O", 0.5612, 0.1394, 0.8537], ["Nb", 0.4951, 0.6524, 0.9357], ["O", 0.5861, 0.9093, 0.7761], ["Al", 0.5873, 0.4551, 0.825], ["O", 0.3355, 0.6315, 0.6425], ["O", 0.5867, 0.4952, 0.7431], ["O", 0.104, 0.7619, 0.6962], ["O", 0.3262, 0.5146, 0.6976], ["Al", 0.9207, 0.7201, 0.8868], ["O", 0.3708, 0.0222, 0.6995], ["Al", 0.4593, 0.4679, 0.8876], ["O", 0.5685, 0.3187, 0.9173], ["Nb", 0.4335, 0.346, 0.7595], ["O", 0.9859, 0.9863, 0.9613], ["O", 0.7926, 0.0883, 0.9603], ["O", 0.5657, 0.7495, 0.7298], ["O", 0.6359, 0.6597, 0.687], ["O", 0.8951, 0.8163, 0.8588], ["O", 0.8993, 0.8227, 0.7065], ["Al", 0.9657, 0.9839, 0.8814], ["O", 0.4435, 0.0174, 0.9089], ["Al", 0.8771, 0.2228, 0.8921], ["O", 0.1181, 0.81, 0.9589], ["O", 0.4806, 0.0239, 0.646], ["Al", 0.7338, 0.8137, 0.7106], ["O", 0.6027, 0.769, 0.9656], ["O", 0.8383, 0.5819, 0.9107], ["O", 0.2703, 0.3086, 0.7419], ["Al", 0.7452, 0.5162, 0.7293], ["O", 0.144, 0.9205, 0.7453], ["O", 0.3055, 0.1652, 0.6448], ["Nb", 0.9587, 0.1878, 0.8272], ["O", 0.9138, 0.4508, 0.769], ["O", 0.7156, 0.3434, 0.7319], ["Al", 0.1337, 0.4392, 0.9373], ["Al", 0.7476, 0.2776, 0.8473], ["O", 0.986, 0.8723, 0.909], ["O", 0.0367, 0.3608, 0.9056], ["Al", 0.8535, 0.4539, 0.6685], ["Nb", 0.0144, 0.8349, 0.6733], ["O", 0.5126, 0.4201, 0.8583], ["O", 0.6982, 0.4031, 0.6467], ["O", 0.0827, 0.2385, 0.6902], ["O", 0.183, 0.8693, 0.6445], ["O", 0.958, 0.862, 0.7937], ["Nb", 0.4526, 0.6464, 0.6722], ["O", 0.3206, 0.1508, 0.9574], ["O", 0.0642, 0.5194, 0.9626], ["O", 0.1572, 0.023, 0.6847], ["O", 0.369, 0.5786, 0.7734], ["O", 0.7042, 0.3835, 0.8225], ["Nb", 0.4513, 0.7625, 0.7548], ["Nb", 0.693, 0.4982, 0.9381], ["O", 0.2305, 0.9155, 0.8376], ["O", 0.1582, 0.5523, 0.8556], ["O", 0.8313, 0.6844, 0.9611], ["O", 0.7201, 0.3876, 0.9639], ["Nb", 0.2683, 0.528, 0.8079], ["Al", 0.9791, 0.8351, 0.9467], ["O", 0.5077, 0.5149, 0.6463], ["O", 0.8618, 0.3786, 0.8759], ["O", 0.4513, 0.19, 0.7497]]}, "structure_after_r2scan": {"lattice_angstrom": [[9.567, 5.524, 0.0], [-9.567, 5.524, 0.0], [0.0, 0.0, 46.329]], "sites_fractional": [["Ga", 0.9996, 0.4972, 0.6058], ["Ga", 0.1679, 0.8382, 0.6051], ["Ga", 0.9985, 0.9992, 0.6053], ["Ga", 0.1632, 0.3307, 0.6029], ["Ga", 0.3334, 0.6661, 0.6038], ["Ga", 0.3315, 0.171, 0.6047], ["Ga", 0.5, 0.5031, 0.6064], ["Ga", 0.6645, 0.8365, 0.604], ["Ga", 0.4959, 0.0044, 0.6062], ["Ga", 0.6707, 0.3429, 0.6077], ["Ga", 0.8407, 0.6739, 0.6062], ["Ga", 0.833, 0.167, 0.6062], ["N", 0.1652, 0.6673, 0.5927], ["N", 0.3334, 0.0048, 0.591], ["N", 0.1648, 0.1649, 0.5903], ["N", 0.3333, 0.4979, 0.591], ["N", 0.4968, 0.8376, 0.5911], ["N", 0.5026, 0.3374, 0.5928], ["N", 0.6695, 0.6699, 0.5926], ["N", 0.8331, 0.0022, 0.5916], ["N", 0.6672, 0.1723, 0.5935], ["N", 0.8369, 0.5053, 0.5921], ["N", 0.0023, 0.8365, 0.5908], ["N", 0.9964, 0.3323, 0.5906], ["Ga", 0.1659, 0.6666, 0.55], ["Ga", 0.3335, 0.0007, 0.5495], ["Ga", 0.1663, 0.1658, 0.549], ["Ga", 0.3337, 0.4993, 0.5493], ["Ga", 0.4995, 0.8345, 0.5494], ["Ga", 0.5008, 0.334, 0.5502], ["Ga", 0.6675, 0.6669, 0.5501], ["Ga", 0.834, 0.0009, 0.5496], ["Ga", 0.6669, 0.1679, 0.5506], ["Ga", 0.8338, 0.5008, 0.5501], ["Ga", 0.0002, 0.8338, 0.5494], ["Ga", 0.999, 0.333, 0.5492], ["N", 0.0, 0.5, 0.5357], ["N", 0.1667, 0.8333, 0.5357], ["N", 0.0, 0.0, 0.5357], ["N", 0.1667, 0.3333, 0.5357], ["N", 0.3333, 0.6667, 0.5357], ["N", 0.3333, 0.1667, 0.5357], ["N", 0.5, 0.5, 0.5357], ["N", 0.6667, 0.8333, 0.5357], ["N", 0.5, 0.0, 0.5357], ["N", 0.6667, 0.3333, 0.5357], ["N", 0.8333, 0.6667, 0.5357], ["N", 0.8333, 0.1667, 0.5357], ["Ga", 0.0, 0.5, 0.4935], ["Ga", 0.1667, 0.8333, 0.4935], ["Ga", 0.0, 0.0, 0.4935], ["Ga", 0.1667, 0.3333, 0.4935], ["Ga", 0.3333, 0.6667, 0.4935], ["Ga", 0.3333, 0.1667, 0.4935], ["Ga", 0.5, 0.5, 0.4935], ["Ga", 0.6667, 0.8333, 0.4935], ["Ga", 0.5, 0.0, 0.4935], ["Ga", 0.6667, 0.3333, 0.4935], ["Ga", 0.8333, 0.6667, 0.4935], ["Ga", 0.8333, 0.1667, 0.4935], ["N", 0.1667, 0.6667, 0.4797], ["N", 0.3333, 1.0, 0.4797], ["N", 0.1667, 0.1667, 0.4797], ["N", 0.3333, 0.5, 0.4797], ["N", 0.5, 0.8333, 0.4797], ["N", 0.5, 0.3333, 0.4797], ["N", 0.6667, 0.6667, 0.4797], ["N", 0.8333, 1.0, 0.4797], ["N", 0.6667, 0.1667, 0.4797], ["N", 0.8333, 0.5, 0.4797], ["N", 0.0, 0.8333, 0.4797], ["N", 1.0, 0.3333, 0.4797], ["Ga", 0.1667, 0.6667, 0.4374], ["Ga", 0.3333, 1.0, 0.4374], ["Ga", 0.1667, 0.1667, 0.4374], ["Ga", 0.3333, 0.5, 0.4374], ["Ga", 0.5, 0.8333, 0.4374], ["Ga", 0.5, 0.3333, 0.4374], ["Ga", 0.6667, 0.6667, 0.4374], ["Ga", 0.8333, 1.0, 0.4374], ["Ga", 0.6667, 0.1667, 0.4374], ["Ga", 0.8333, 0.5, 0.4374], ["Ga", 0.0, 0.8333, 0.4374], ["Ga", 1.0, 0.3333, 0.4374], ["N", 0.0, 0.5, 0.4236], ["N", 0.1667, 0.8333, 0.4236], ["N", 0.0, 0.0, 0.4236], ["N", 0.1667, 0.3333, 0.4236], ["N", 0.3333, 0.6667, 0.4236], ["N", 0.3333, 0.1667, 0.4236], ["N", 0.5, 0.5, 0.4236], ["N", 0.6667, 0.8333, 0.4236], ["N", 0.5, 0.0, 0.4236], ["N", 0.6667, 0.3333, 0.4236], ["N", 0.8333, 0.6667, 0.4236], ["N", 0.8333, 0.1667, 0.4236], ["Ga", 0.0, 0.5, 0.3814], ["Ga", 0.1667, 0.8333, 0.3814], ["Ga", 0.0, 0.0, 0.3814], ["Ga", 0.1667, 0.3333, 0.3814], ["Ga", 0.3333, 0.6667, 0.3814], ["Ga", 0.3333, 0.1667, 0.3814], ["Ga", 0.5, 0.5, 0.3814], ["Ga", 0.6667, 0.8333, 0.3814], ["Ga", 0.5, 0.0, 0.3814], ["Ga", 0.6667, 0.3333, 0.3814], ["Ga", 0.8333, 0.6667, 0.3814], ["Ga", 0.8333, 0.1667, 0.3814], ["N", 0.1667, 0.6667, 0.3676], ["N", 0.3333, 1.0, 0.3676], ["N", 0.1667, 0.1667, 0.3676], ["N", 0.3333, 0.5, 0.3676], ["N", 0.5, 0.8333, 0.3676], ["N", 0.5, 0.3333, 0.3676], ["N", 0.6667, 0.6667, 0.3676], ["N", 0.8333, 1.0, 0.3676], ["N", 0.6667, 0.1667, 0.3676], ["N", 0.8333, 0.5, 0.3676], ["N", 0.0, 0.8333, 0.3676], ["N", 1.0, 0.3333, 0.3676], ["H", 0.3333, 1.0, 0.3455], ["H", 0.1667, 0.1667, 0.3455], ["H", 0.3333, 0.5, 0.3455], ["H", 0.5, 0.8333, 0.3455], ["H", 0.6667, 0.6667, 0.3455], ["H", 0.6667, 0.1667, 0.3455], ["H", 0.8333, 0.5, 0.3455], ["H", 0.0, 0.8333, 0.3455], ["H", 1.0, 0.3333, 0.3455], ["Ga", 0.003, 0.4958, 0.0013], ["Ga", 0.1654, 0.8288, 0.0007], ["Ga", 0.9998, 0.9969, 0.0023], ["Ga", 0.1589, 0.3251, 0.998], ["Ga", 0.3345, 0.6736, 0.9997], ["Ga", 0.3336, 0.1614, 0.9983], ["Ga", 0.5019, 0.498, 0.0004], ["Ga", 0.6639, 0.8281, 0.9998], ["Ga", 0.4983, 0.9963, 0.0014], ["Ga", 0.6722, 0.3334, 0.0018], ["Ga", 0.8321, 0.6645, 0.0012], ["Ga", 0.8266, 0.1551, 0.9991], ["N", 0.166, 0.6657, 0.0153], ["N", 0.3309, 0.9962, 0.0135], ["N", 0.1694, 0.1655, 0.013], ["N", 0.3299, 0.4974, 0.0113], ["N", 0.5033, 0.8338, 0.0151], ["N", 0.4994, 0.3287, 0.013], ["N", 0.6664, 0.6649, 0.0147], ["N", 0.8314, 0.9929, 0.0144], ["N", 0.6681, 0.1654, 0.0144], ["N", 0.8392, 0.5026, 0.0149], ["N", 0.0005, 0.8312, 0.0143], ["N", 0.9937, 0.3235, 0.0136], ["Ga", 0.1668, 0.6669, 0.0566], ["Ga", 0.3329, 0.9995, 0.0559], ["Ga", 0.1678, 0.1675, 0.0557], ["Ga", 0.3324, 0.4998, 0.0549], ["Ga", 0.5006, 0.8333, 0.0565], ["Ga", 0.4995, 0.3325, 0.0557], ["Ga", 0.6669, 0.6672, 0.0564], ["Ga", 0.8323, 0.999, 0.0562], ["Ga", 0.6677, 0.1666, 0.0562], ["Ga", 0.8349, 0.501, 0.0565], ["Ga", 0.0001, 0.8328, 0.0564], ["Ga", 0.9989, 0.3316, 0.0557], ["N", 0.0, 0.5, 0.0699], ["N", 0.1667, 0.8333, 0.0699], ["N", 0.0, 0.0, 0.0699], ["N", 0.1667, 0.3333, 0.0699], ["N", 0.3333, 0.6667, 0.0699], ["N", 0.3333, 0.1667, 0.0699], ["N", 0.5, 0.5, 0.0699], ["N", 0.6667, 0.8333, 0.0699], ["N", 0.5, 0.0, 0.0699], ["N", 0.6667, 0.3333, 0.0699], ["N", 0.8333, 0.6667, 0.0699], ["N", 0.8333, 0.1667, 0.0699], ["Ga", 0.0, 0.5, 0.1121], ["Ga", 0.1667, 0.8333, 0.1121], ["Ga", 0.0, 0.0, 0.1121], ["Ga", 0.1667, 0.3333, 0.1121], ["Ga", 0.3333, 0.6667, 0.1121], ["Ga", 0.3333, 0.1667, 0.1121], ["Ga", 0.5, 0.5, 0.1121], ["Ga", 0.6667, 0.8333, 0.1121], ["Ga", 0.5, 0.0, 0.1121], ["Ga", 0.6667, 0.3333, 0.1121], ["Ga", 0.8333, 0.6667, 0.1121], ["Ga", 0.8333, 0.1667, 0.1121], ["N", 0.1667, 0.6667, 0.1259], ["N", 0.3333, 1.0, 0.1259], ["N", 0.1667, 0.1667, 0.1259], ["N", 0.3333, 0.5, 0.1259], ["N", 0.5, 0.8333, 0.1259], ["N", 0.5, 0.3333, 0.1259], ["N", 0.6667, 0.6667, 0.1259], ["N", 0.8333, 1.0, 0.1259], ["N", 0.6667, 0.1667, 0.1259], ["N", 0.8333, 0.5, 0.1259], ["N", 0.0, 0.8333, 0.1259], ["N", 1.0, 0.3333, 0.1259], ["Ga", 0.1667, 0.6667, 0.1682], ["Ga", 0.3333, 1.0, 0.1682], ["Ga", 0.1667, 0.1667, 0.1682], ["Ga", 0.3333, 0.5, 0.1682], ["Ga", 0.5, 0.8333, 0.1682], ["Ga", 0.5, 0.3333, 0.1682], ["Ga", 0.6667, 0.6667, 0.1682], ["Ga", 0.8333, 1.0, 0.1682], ["Ga", 0.6667, 0.1667, 0.1682], ["Ga", 0.8333, 0.5, 0.1682], ["Ga", 0.0, 0.8333, 0.1682], ["Ga", 1.0, 0.3333, 0.1682], ["N", 0.0, 0.5, 0.182], ["N", 0.1667, 0.8333, 0.182], ["N", 0.0, 0.0, 0.182], ["N", 0.1667, 0.3333, 0.182], ["N", 0.3333, 0.6667, 0.182], ["N", 0.3333, 0.1667, 0.182], ["N", 0.5, 0.5, 0.182], ["N", 0.6667, 0.8333, 0.182], ["N", 0.5, 0.0, 0.182], ["N", 0.6667, 0.3333, 0.182], ["N", 0.8333, 0.6667, 0.182], ["N", 0.8333, 0.1667, 0.182], ["Ga", 0.0, 0.5, 0.2242], ["Ga", 0.1667, 0.8333, 0.2242], ["Ga", 0.0, 0.0, 0.2242], ["Ga", 0.1667, 0.3333, 0.2242], ["Ga", 0.3333, 0.6667, 0.2242], ["Ga", 0.3333, 0.1667, 0.2242], ["Ga", 0.5, 0.5, 0.2242], ["Ga", 0.6667, 0.8333, 0.2242], ["Ga", 0.5, 0.0, 0.2242], ["Ga", 0.6667, 0.3333, 0.2242], ["Ga", 0.8333, 0.6667, 0.2242], ["Ga", 0.8333, 0.1667, 0.2242], ["N", 0.1667, 0.6667, 0.2381], ["N", 0.3333, 1.0, 0.2381], ["N", 0.1667, 0.1667, 0.2381], ["N", 0.3333, 0.5, 0.2381], ["N", 0.5, 0.8333, 0.2381], ["N", 0.5, 0.3333, 0.2381], ["N", 0.6667, 0.6667, 0.2381], ["N", 0.8333, 1.0, 0.2381], ["N", 0.6667, 0.1667, 0.2381], ["N", 0.8333, 0.5, 0.2381], ["N", 0.0, 0.8333, 0.2381], ["N", 1.0, 0.3333, 0.2381], ["H", 0.3333, 1.0, 0.2601], ["H", 0.1667, 0.1667, 0.2601], ["H", 0.3333, 0.5, 0.2601], ["H", 0.5, 0.8333, 0.2601], ["H", 0.6667, 0.6667, 0.2601], ["H", 0.6667, 0.1667, 0.2601], ["H", 0.8333, 0.5, 0.2601], ["H", 0.0, 0.8333, 0.2601], ["H", 1.0, 0.3333, 0.2601], ["Nb", 0.1581, 0.7012, 0.8369], ["O", 0.8935, 0.6497, 0.7496], ["O", 0.3311, 0.2844, 0.909], ["O", 0.7144, 0.1062, 0.911], ["Nb", 0.6473, 0.9923, 0.6692], ["O", 0.2915, 0.0599, 0.8833], ["O", 0.9741, 0.6288, 0.8178], ["O", 0.0943, 0.2741, 0.9592], ["O", 0.5344, 0.0408, 0.963], ["O", 0.3759, 0.5401, 0.8953], ["O", 0.592, 0.5644, 0.911], ["Al", 0.6412, 0.5087, 0.6699], ["O", 0.2385, 0.6405, 0.8065], ["O", 0.1587, 0.5973, 0.9154], ["Nb", 0.5404, 0.2067, 0.7119], ["O", 0.9362, 0.0703, 0.9068], ["Al", 0.1419, 0.1495, 0.6617], ["O", 0.645, 0.143, 0.6932], ["Al", 0.1998, 0.3663, 0.7144], ["O", 0.3415, 0.7532, 0.9644], ["O", 0.0023, 0.9911, 0.6451], ["O", 0.0437, 0.1002, 0.8526], ["O", 0.4174, 0.5918, 0.8388], ["Al", 0.9907, 0.2955, 0.6638], ["O", 0.7122, 0.6175, 0.8186], ["Al", 0.033, 0.4916, 0.8872], ["O", 0.6406, 0.8549, 0.6426], ["O", 0.528, 0.3408, 0.692], ["O", 0.3301, 0.8123, 0.7403], ["O", 0.9016, 0.3202, 0.822], ["Al", 0.8723, 0.4473, 0.8049], ["O", 0.1513, 0.3289, 0.8121], ["Al", 0.2411, 0.8808, 0.72], ["O", 0.9123, 0.3549, 0.6933], ["Nb", 0.4007, 0.9851, 0.8694], ["Al", 0.3232, 0.0231, 0.6611], ["O", 0.4834, 0.8275, 0.6844], ["O", 0.7975, 0.539, 0.6917], ["O", 0.8156, 0.8901, 0.7491], ["Al", 0.8824, 0.738, 0.822], ["O", 0.8847, 0.7014, 0.6456], ["O", 0.8127, 0.1461, 0.7494], ["O", 0.7584, 0.9711, 0.6954], ["Al", 0.9635, 0.1103, 0.9444], ["O", 0.446, 0.3988, 0.8002], ["O", 0.1194, 0.2827, 0.6407], ["Nb", 0.6059, 0.9716, 0.9363], ["O", 0.0426, 0.6559, 0.8727], ["O", 0.8254, 0.1339, 0.857], ["O", 0.982, 0.4498, 0.6451], ["Al", 0.3385, 0.6254, 0.8694], ["O", 0.3546, 0.7891, 0.8642], ["Al", 0.1794, 0.6848, 0.9479], ["O", 0.3162, 0.514, 0.9482], ["O", 0.091, 0.3957, 0.7372], ["Nb", 0.3924, 0.1642, 0.9204], ["O", 0.5551, 0.5232, 0.9616], ["Nb", 0.9638, 0.8375, 0.7533], ["Nb", 0.901, 0.3276, 0.7373], ["Al", 0.7684, 0.9949, 0.7691], ["O", 0.5174, 0.7987, 0.9131], ["O", 0.8736, 0.0533, 0.8001], ["O", 0.8237, 0.1569, 0.6473], ["O", 0.5674, 0.1189, 0.8541], ["Nb", 0.4892, 0.6357, 0.9339], ["O", 0.588, 0.9043, 0.778], ["Al", 0.5932, 0.4467, 0.8263], ["O", 0.3419, 0.6359, 0.6422], ["O", 0.6084, 0.5105, 0.744], ["O", 0.1103, 0.7665, 0.696], ["O", 0.3279, 0.5188, 0.697], ["Al", 0.9354, 0.7138, 0.8865], ["O", 0.3743, 0.0272, 0.7001], ["Al", 0.4498, 0.4322, 0.8884], ["O", 0.5746, 0.3111, 0.9185], ["Nb", 0.448, 0.3668, 0.7596], ["O", 0.995, 0.9832, 0.9614], ["O", 0.8073, 0.0911, 0.9604], ["O", 0.5662, 0.7598, 0.7294], ["O", 0.6393, 0.6621, 0.688], ["O", 0.9144, 0.8128, 0.8587], ["O", 0.9031, 0.8248, 0.707], ["Al", 0.9868, 0.9797, 0.8812], ["O", 0.446, 0.002, 0.9099], ["Al", 0.8744, 0.2015, 0.8928], ["O", 0.123, 0.8031, 0.9593], ["O", 0.481, 0.0233, 0.646], ["Al", 0.7372, 0.8163, 0.7114], ["O", 0.6221, 0.8085, 0.9598], ["O", 0.8392, 0.5762, 0.9102], ["O", 0.2895, 0.3196, 0.7394], ["Al", 0.7604, 0.5204, 0.7288], ["O", 0.1512, 0.9288, 0.745], ["O", 0.3092, 0.1662, 0.6447], ["Nb", 0.9702, 0.1812, 0.8277], ["O", 0.9097, 0.4336, 0.7695], ["O", 0.7237, 0.3454, 0.7308], ["Al", 0.1325, 0.4314, 0.9381], ["Al", 0.7498, 0.2603, 0.8477], ["O", 0.0022, 0.8649, 0.909], ["O", 0.0297, 0.3418, 0.9079], ["Al", 0.8527, 0.4445, 0.6689], ["Nb", 0.0167, 0.8367, 0.673], ["O", 0.5093, 0.3956, 0.8586], ["O", 0.7016, 0.4036, 0.6467], ["O", 0.0879, 0.2381, 0.6899], ["O", 0.1833, 0.8704, 0.6444], ["O", 0.9637, 0.8527, 0.7935], ["Nb", 0.4573, 0.6507, 0.672], ["O", 0.3299, 0.136, 0.9584], ["O", 0.0664, 0.5132, 0.9638], ["O", 0.1599, 0.0239, 0.6845], ["O", 0.3874, 0.5734, 0.7713], ["O", 0.7058, 0.3689, 0.8229], ["Nb", 0.4524, 0.762, 0.7558], ["Nb", 0.6971, 0.4959, 0.9377], ["O", 0.2376, 0.8898, 0.8371], ["O", 0.1603, 0.5298, 0.858], ["O", 0.8369, 0.6837, 0.9606], ["O", 0.7241, 0.3882, 0.9642], ["Nb", 0.3051, 0.5078, 0.808], ["Al", 0.9879, 0.8325, 0.9467], ["O", 0.5168, 0.5226, 0.6463], ["O", 0.8556, 0.3559, 0.8781], ["O", 0.4676, 0.2122, 0.7514]]}, "definitions": "The barrier for holes is the channel's valence edge less the insulator's, and that for electrons is the insulator's conduction edge less the channel's. By our own rule, the glass's valence edge passes over one filled level for every 20 anions, which in oxides usually puts it 0.2 to 0.7 eV under the highest, and with nitrogen can put it further. Its conduction edge passes over up to as many empty levels that are spread over fewer than ten atoms.", "run_times": ["r²SCAN and HSE06 on the channel's crystal (4 atoms): 11 s on 16 vCPUs (Intel Xeon).", "melt, quench and vibrations of the glass with PET-MAD, 6 runs (110 atoms): 2,192 to 2,591 s each on 4 vCPUs (AMD EPYC).", "r²SCAN relaxation of the glass in the DFT code, 6 runs (110 atoms): 240 to 604 s each on 16 vCPUs (AMD EPYC, Intel Xeon).", "levels of the glass in the DFT code, once with HSE06 and twice with dielectric-dependent PBE0, 6 runs (110 atoms): 267 to 481 s each on 16 vCPUs (AMD EPYC, Intel Xeon).", "melt and quench of the insulator on the channel with PET-MAD, 10 runs (293 atoms): 751 to 2,015 s each on 16 vCPUs (AMD EPYC, Intel Xeon).", "r²SCAN relaxation of the stack in the DFT code, 10 runs (383 atoms): 513 to 1,626 s each on 16 vCPUs (Intel Xeon)."]}